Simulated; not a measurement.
{"formula": "MoNi4Pt3", "space_group": "Immm", "property": "plasma frequency and Fermi velocity", "method": {"name": "r²SCAN", "program": "The DFT code and BoltzTraP2 26.3.1", "known_error": "In our tests on 28 metals, its plasma frequencies missed the measured ones by 13% in the median and were mostly too high, most of all in the magnets Fe and FeSn, at 1.7 and 2.6 times the measured."}, "notes": ["BoltzTraP2 interpolated the bands from 2236 irreducible k-points. The sums over the Fermi surface are at 300 K, without spin–orbit coupling. The plasma frequency is Drude's, unscreened. All electrons are taken to have one mean free path λ, which isn't calculated. Correlations that make electrons heavier are left out.", "These are the figures of the magnetic order that is given, and can change much with that order.", "The remaining notes are on the crystal's structure and ground state.", "r²SCAN can give a metal moments that are too large, or that the real one lacks, and can choose the wrong order."], "caution": "The crystal's structure or ground state is in some doubt; see the notes after the results.", "structure": {"cell": {"a": 3.731, "b": 3.782, "c": 14.81}, "sites": [["Mo", "2a", 0, 0, 0], ["Ni", "4i", 0, 0, 0.2535], ["Ni", "4j", 0.5, 0, 0.3721], ["Pt", "2c", 0.5, 0.5, 0], ["Pt", "4j", 0.5, 0, 0.1324]], "relaxed_in": "r²SCAN", "starting_structure": "a calculated one from the Alexandria database"}, "values": {"plasma_frequency_eV": 3.77, "rms_fermi_velocity_1e5_m_per_s": 2.39, "resistivity_times_mean_free_path_1e-16_ohm_m2": 9.82, "lowest_plasma_frequency_eV": 3.19, "highest_plasma_frequency_eV": 4.03, "resistivity_times_mean_free_path_along_best_axis_1e-16_ohm_m2": 8.48, "resistivity_times_mean_free_path_along_worst_axis_1e-16_ohm_m2": 13.7, "spin_polarisation_of_current_percent": 15}, "ground_state": {"method": "r²SCAN", "program": "dft", "energy_above_hull_meV_per_atom": 97, "magnetic_order": "ferromagnetic", "kind_of_order_is_decided_in_this_method": false}, "notes_on_the_results": {"notes": ["The plasma frequency is 4.03 eV along b, 4.03 along a and 3.19 along c, with a root mean square of 3.77.", "The resistivity times λ is 8.48 × 10⁻¹⁶ Ω m² along b, 8.73 along a and 13.7 along c, with a harmonic mean of 9.82.", "The mean plasma frequency is 2.86 eV for the majority spin and 2.46 eV for the minority spin, which add in squares. In these sums the two spins have 0.35 and 0.89 states per eV and atom, with root-mean-square velocities of 3.41 and 1.84 × 10⁵ m/s. With one relaxation time, the current's spin polarisation is 15%, in favour of the majority spin.", "The remaining notes are on the crystal's structure and ground state.", "The magnetic order is undecided, since the lowest states are too close to rank with confidence."]}, "run_times": {"this_property": ["r²SCAN single point with band energies, 12 runs (8 atoms, 1,024 k-points, spin-polarised): from 24 s (bands at 320 k-points) to 62 s (bands at 447 k-points) on 16 vCPUs, summing to 8.2 min.", "BoltzTraP2, band interpolation and Boltzmann transport, 4 runs (8 atoms, 21 bands): from 8 s (130 irreducible k-points) to 35 s (2,236 irreducible k-points) on 4 vCPUs (AMD EPYC), summing to 64 s.", "Together these used 2.3 vCPU-hours."]}}